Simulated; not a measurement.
{"formula": "Ti2PdIn", "space_group": "P4/mmm", "property": "relaxed structure and formation energy", "method": {"name": "r²SCAN", "program": "dft", "known_error": "On alloys and other crystals with few anions or none in our tests, it missed measured formation enthalpies by 0.05 eV per atom and volumes by 1.5% on average. Its competing phases and elements may have used any of our builds. Put on one zero, their energies agreed within 0.13 meV per atom in nine of ten, but about one magnetic run in fifty ended in another state."}, "notes": ["A learned potential took the relaxation's first steps, and DFT finished it. No distortion of lower symmetry was looked for, except any that an order of spins or orbitals brings, so the crystal may be unstable against one.", "The hull is built from a list of measured and predicted phases of these elements, in the same method. Most of those were relaxed by a learned potential and then loosely by DFT, which in a few left the potential's cell as it was.", "In our tests the cohesive energies of 22 transition metals missed by 0.4 eV per atom on average, and a compound carries its elements' errors in proportion.", "The states at the Fermi level are averaged over about 0.1 eV.", "The formation energy is relative to ω-Ti (lower in r²SCAN than its usual form), fcc Pd (ferromagnetic in r²SCAN, unlike the real metal; the moments lower that metal by about 10 meV per Pd atom) and tetragonal In.", "Our list of phases has no other structure of this formula, so none was compared.", "r²SCAN can give a metal moments that are too large, or that the real one lacks, and can choose the wrong order."], "caution": "Some of these results are doubtful; see the notes after them.", "structure": {"cell": {"a": 4.038, "c": 4.229}, "sites": [["Ti", "2e", 0, 0.5, 0.5], ["Pd", "1a", 0, 0, 0], ["In", "1c", 0.5, 0.5, 0]], "relaxed_in": "r²SCAN", "before_relaxation": {"source": "a calculated one from the Alexandria database", "space_group": "P4/mmm", "cell": {"a": 4.022, "c": 4.265}, "sites": [["Ti", "2e", 0, 0.5, 0.5], ["Pd", "1a", 0, 0, 0], ["In", "1c", 0.5, 0.5, 0]]}}, "values": {"formation_energy_eV_per_atom": -0.418, "energy_above_hull_meV_per_atom": 11, "cohesive_energy_eV_per_atom": 4.38, "band_gap_eV": 0.0, "states_at_fermi_level_per_eV_per_atom": 0.66, "unenhanced_sommerfeld_coefficient_mJ_per_K2_per_mol_of_atoms": 1.55, "density_g_per_cm3": 7.63, "volume_Å3_per_atom": 17.24, "magnetic_order": "antiferromagnetic", "kind_of_order_is_decided_in_this_method": false, "net_moment_μB_per_formula_unit": 0.0, "dimensions_of_bonding": 3, "is_polar": false, "nearest_neighbours_Å": {"Pd–In": 2.86, "Ti–Ti": 2.86}, "neighbours": {"Ti": "4 Ti at 2.86 Å, 4 Pd at 2.92 Å and 4 In at 2.92 Å [cuboctahedron]", "Pd": "4 In at 2.86 Å and 8 Ti at 2.92 Å [cuboctahedron]", "In": "4 Pd at 2.86 Å and 8 Ti at 2.92 Å [cuboctahedron]"}, "lowest_mixture_of_other_formulas": [{"formula": "Ti3Pd2In3", "space_group": "P-62m", "share_of_atoms": 0.5, "formation_energy_eV_per_atom": -0.451, "structure_is_from": "OQMD"}, {"formula": "Ti2Pd", "space_group": "I4/mmm", "share_of_atoms": 0.375, "formation_energy_eV_per_atom": -0.453, "structure_is_from": "the Materials Project"}, {"formula": "TiIn", "space_group": "P4/mmm", "share_of_atoms": 0.125, "formation_energy_eV_per_atom": -0.263, "structure_is_from": "the Materials Project"}], "energy_above_that_mixture_meV_per_atom": 11}, "notes_on_the_results": {"notes": ["The magnetic order is undecided, since the lowest states are too close to rank with confidence."]}, "run_times": {"relaxation_and_ground_state": ["The learned potential PET-MAD, first guess at the structure, which DFT may not use (4 atoms): 15 s on 4 vCPUs (AMD EPYC).", "r²SCAN single point, 12 runs: from 5 s (4 atoms, 432 k-points, light settings) to 25 s (16 atoms, 108 k-points, spin-polarised, light settings) on 4 vCPUs (AMD EPYC), summing to 3.0 min.", "r²SCAN single point, 4 runs (spin-polarised): from 14 s (8 atoms, 648 k-points) to 38 s (16 atoms, 864 k-points) on 16 vCPUs (AMD EPYC), summing to 88 s.", "r²SCAN relaxation (4 atoms, 588 k-points, spin-polarised, 5 steps): 13 s on 4 vCPUs (AMD EPYC).", "r²SCAN relaxation, 6 runs (spin-polarised): from 13 s (4 atoms, 3,456 k-points, 4 steps) to 64 s (16 atoms, 864 k-points, 5 steps) on 16 vCPUs (AMD EPYC), summing to 2.9 min.", "r²SCAN single point, 2 runs (spin-polarised, light settings): 36 s (8 atoms, 216 k-points) and 91 s (4 atoms, 432 k-points) on 4 vCPUs (AMD EPYC).", "r²SCAN single point with band energies (8 atoms, 1,728 k-points, bands at 160 k-points, spin-polarised): 18 s on 16 vCPUs (AMD EPYC).", "Together these used 97 vCPU-minutes."]}}